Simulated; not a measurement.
{"layers_of": "OH", "formula": "HO", "series": "Only the coverage changes.", "face": "β-Mo₂N(001)", "about": "Part of a network of reactions for the thermal atomic layer deposition of Mo2N on itself. The slab was cut from the crystal at rev-vdW-DF2's lattice (a = 4.244, c = 7.987 Å), and is 10.3 Å thick, with its lowest 67% of atoms held and Mo and N outermost. In rev-vdW-DF2 it had the lowest surface energy of 12 endings with the film's own formula, of 8 low-index faces that aren't polar, each in its smallest cell. In rev-vdW-DF2's tests of this slab with Cl, CO and an adatom, a finer k-mesh than the energies' moved an energy of adsorption by up to 0.03 eV (1.3%), a wider cell (where the site was the same) by 0.01 eV (0.4%), and more held layers by 0.01 eV (0.6%), where the percentages are of those energies' mean size. In rev-vdW-DF2 3.5% of the bulk crystal's phonon modes are imaginary, down to 125i cm⁻¹, so it may distort, though this slab didn't. By that functional's static energies this ending would take up more N wherever the film is stable, so a lone fragment here binds to a face that would probably be partly covered. Vibrations are taken on a rigid slab, so by the reduced mass the stretch of a bond to one of its N, other than H's, can be a quarter or more too low. The film is taken to be this form of the crystal, though it may grow in another, or be amorphous.", "method": "Plane-wave PAW DFT in our DFT code. rev-vdW-DF2 made the structures and vibrations, from starts that learned potentials proposed, and r²SCAN+rVV10, optB88-vdW and RPBE are single points on those structures. optB88-vdW is close kin to rev-vdW-DF2, so their agreement shows little. RPBE has no dispersion, so it binds large fragments too weakly, to the slab and to each other. A star marks what is adsorbed. Energies are electronic, with no zero-point energy unless they say so. PET-MAD ran with D3 dispersion. The slab is Mo72N36, with its lowest 72 atoms held, in a cell of 1.08 nm² by 25 Å, with a dipole correction. Its k-mesh is 2×2 shifted for structures and 3×3 shifted for energies, which are extrapolated from a Gaussian smearing of 0.2 eV. Each energy had a search for lower electronic states. rev-vdW-DF2's also tested for a magnet, and the other methods have spin only where it found one. Each layer is the lowest that was found with every copy whole and touching the slab, and with no atom of the slab over about 1.8 Å from its site. It has to repeat with the cell, so an order that doesn't fit is missed. Copies may not come within bonding distance, of about 1.25 single bonds, except by metal, Si or B atoms, or as bare P. Nothing here tests a layer against breaking up, or against a compound of the film.", "known_errors": ["Against 9 binding energies of H, O and small molecules on Ru, Rh and Ir, derived from measurements, the mean absolute error was 0.33 eV (29% of the mean size) in rev-vdW-DF2, 0.49 (43%) in r²SCAN+rVV10, 0.33 (29%) in optB88-vdW and 0.29 (25%) in RPBE. In rev-vdW-DF2, all of them were too strong. RPBE's error is mostly that of NH₃ and two alkanes, which it binds too weakly or not at all. In rev-vdW-DF2, 7 differences between them of over 0.2 eV (0.61 on average) were 25% off, and 100% had the right sign. So rev-vdW-DF2 missed our pass mark (0.2 eV and 25%, with differences under 50% off and 85% right in sign). Trends between faces are barely tested. No measured case had a halogen, a precursor or a large ligand, or was on Mo or a compound.", "Against the 7 densest layers seen in vacuum on Ru and Rh, the mean absolute error was 0.10 of a layer (17% of the mean size) in rev-vdW-DF2, 0.14 (23%) in r²SCAN+rVV10, 0.10 (17%) in optB88-vdW and 0.08 (14%) in RPBE. Ours end where one more molecule binds by under 30 kT, partly at assumed temperatures, and Cl's and Br's were 56% and 31% too dense in rev-vdW-DF2, though slow sticking may limit the measured ones. Against 2 measured falls of binding with coverage on Ru, the mean absolute error was 0.18 eV (41% of the mean size) in rev-vdW-DF2, 0.15 (34%) in r²SCAN+rVV10, 0.18 (40%) in optB88-vdW and 0.07 (16%) in RPBE. So rev-vdW-DF2 met our pass mark (20% in the layers, and 0.2 eV and 50% in the falls). No measured case was of a large ligand, or on Mo or a compound.", "For 42 random fragments and faces, a search twice as long from another seed differed by 0.010 eV a copy on average over 216 counts (4% of their mean change with coverage), and 0.24 at worst, where no atom of the slab had moved by over 0.8 Å. Where one had, it was 0.037 eV a copy on average over 69 counts (11% of their mean change with coverage), and 0.23 at worst.", "In 54 random cases with no spin in the narrower cells, VASP's r²SCAN+rVV10 gave the changes in a copy's mean energy with coverage within 0.011 eV of this program's on average (2.4% of their mean size), and 0.05 eV at worst."], "search": "At each count the learned potential PET-MAD began 64 to 96 relaxations, of ordered and random arrangements and of changes to the lowest. Another learned potential also ranked the lowest, with short anneals. DFT relaxed up to 4 of each count, and a lower one may exist.", "reaction": "H2O(g) → OH* + 0.5 H2(g)", "how_to_read": "A further copy's energy is the mean for those added since the row before. Structures have z from the clean slab's highest atom. Distances between copies leave out H. Only the last listed copy vibrates, with everything else still, and it needn't be a typical one.", "clean_face_in_rev-vdW-DF2": {"sides_Å": [[12.0, 0.0], [-3.0, 9.0]], "repeats_of_its_smallest_cell": 6, "work_function_eV": 4.15, "highest_atoms_Å": "Mo 4.51 4.50 -2.17; Mo 7.51 1.50 -2.17; Mo -1.49 4.50 -2.17; Mo 1.51 1.50 -2.17; Mo 1.51 7.50 -2.16; Mo 7.51 7.50 -2.17; N 6.01 6.00 -2.27; N 9.01 3.00 -2.27; N 0.01 6.00 -2.27; N 3.01 3.00 -2.27; N 6.01 0.00 -2.26; N 0.01 0.00 -2.27; Mo 7.51 4.50 -2.06; Mo 10.51 1.50 -2.06; Mo 1.51 4.50 -2.06; Mo 4.51 1.50 -2.06; Mo 4.51 7.50 -2.06; Mo -1.49 7.50 -2.06; Mo 6.01 3.00 -0.35; Mo 9.01 0.00 -0.34; Mo 0.01 3.00 -0.35; Mo 3.01 0.00 -0.35; Mo 3.01 6.00 -0.34; Mo 9.01 6.00 -0.34; N 4.51 4.50 0.00; N 7.51 1.50 0.00; N -1.49 4.50 0.00; N 1.51 1.50 0.00; N 1.51 7.50 0.00; N 7.51 7.50 0.00; Mo 6.01 6.00 -0.27; Mo 9.01 3.00 -0.27; Mo 0.01 6.00 -0.27; Mo 3.01 3.00 -0.27; Mo 6.01 0.00 -0.27; Mo 0.01 0.00 -0.27"}, "layers": [{"copies": 1, "per_nm²": 0.9, "each_further_copy_eV": {"rev-vdW-DF2": -1.01, "r²SCAN+rVV10": -1.1, "optB88-vdW": -1.07, "RPBE": -0.53, "range": "0.57 eV, 61% of their mean size (0.09 eV without RPBE)", "signs": "agree"}, "in_rev-vdW-DF2": {"copies_by_their_bonds": {"O to 2 Mo": 1}, "bonds_to_the_slab_Å": {"O–Mo": "2.16 to 2.20"}, "mean_bader_charge_e": -0.6, "work_function_eV": 4.18, "largest_move_of_a_slab_atom_Å": 0.17, "the_last_copy's_wavenumbers_cm-1": "212 216 414 552 760 3584", "structure_Å": "O -1.49 8.59 1.38; H -1.47 7.69 1.75"}}, {"copies": 4, "per_nm²": 3.7, "each_further_copy_eV": {"rev-vdW-DF2": -1.28, "r²SCAN+rVV10": -1.41, "optB88-vdW": -1.35, "RPBE": -0.82, "range": "0.59 eV, 49% of their mean size (0.13 eV without RPBE)", "signs": "agree"}, "mean_of_all_copies_eV": {"rev-vdW-DF2": -1.21, "r²SCAN+rVV10": -1.34, "optB88-vdW": -1.28, "RPBE": -0.75}, "in_rev-vdW-DF2": {"copies_by_their_bonds": {"O to 2 Mo": 2, "O to 1 Mo": 2}, "bonds_to_the_slab_Å": {"O–Mo": "1.99 to 2.15"}, "to_the_nearest_other_copy_Å": "2.70", "mean_bader_charge_e": -0.56, "work_function_eV": 4.47, "largest_move_of_a_slab_atom_Å": 0.29, "the_last_copy_is_bonded": "O to 1 Mo", "the_last_copy's_wavenumbers_cm-1": "147 213 464 500 753 3645", "structure_Å": "O 9.41 1.45 1.32; H 10.30 1.24 1.71; O 3.40 1.45 1.32; H 4.30 1.24 1.71; O 5.83 0.35 1.75; H 6.64 0.76 2.12; O -0.17 0.35 1.75; H 0.64 0.76 2.12"}}, {"copies": 6, "per_nm²": 5.6, "each_further_copy_eV": {"rev-vdW-DF2": -1.15, "r²SCAN+rVV10": -1.25, "optB88-vdW": -1.21, "RPBE": -0.66, "range": "0.59 eV, 55% of their mean size (0.10 eV without RPBE)", "signs": "agree"}, "mean_of_all_copies_eV": {"rev-vdW-DF2": -1.19, "r²SCAN+rVV10": -1.31, "optB88-vdW": -1.26, "RPBE": -0.72}, "in_rev-vdW-DF2": {"copies_by_their_bonds": {"O to 2 Mo": 3, "O to 1 Mo": 3}, "bonds_to_the_slab_Å": {"O–Mo": "1.97 to 2.17"}, "to_the_nearest_other_copy_Å": "2.70 to 2.97", "mean_bader_charge_e": -0.55, "work_function_eV": 4.59, "largest_move_of_a_slab_atom_Å": 0.33, "the_last_copy_is_bonded": "O to 2 Mo", "the_last_copy's_wavenumbers_cm-1": "240 263 465 889 987 3179", "structure_Å": "O 1.46 3.50 1.34; H 1.28 4.39 1.73; O 0.24 5.96 1.75; H 0.64 6.80 2.06; O 9.45 7.50 1.32; H 10.35 7.53 1.71; O 3.08 -0.15 1.63; H 2.67 0.60 2.09; O 5.82 6.30 1.77; H 6.60 6.73 2.16; O 3.43 7.46 1.28; H 4.31 7.24 1.69"}}, {"copies": 8, "per_nm²": 7.4, "each_further_copy_eV": {"rev-vdW-DF2": -1.1, "r²SCAN+rVV10": -1.23, "optB88-vdW": -1.17, "RPBE": -0.61, "range": "0.62 eV, 60% of their mean size (0.13 eV without RPBE)", "signs": "agree"}, "mean_of_all_copies_eV": {"rev-vdW-DF2": -1.17, "r²SCAN+rVV10": -1.29, "optB88-vdW": -1.24, "RPBE": -0.69}, "in_rev-vdW-DF2": {"copies_by_their_bonds": {"O to 2 Mo": 4, "O to 1 Mo": 4}, "bonds_to_the_slab_Å": {"O–Mo": "1.96 to 2.24"}, "to_the_nearest_other_copy_Å": "2.68 to 3.08", "mean_bader_charge_e": -0.55, "work_function_eV": 4.65, "largest_move_of_a_slab_atom_Å": 0.3, "the_last_copy_is_bonded": "O to 2 Mo", "the_last_copy's_wavenumbers_cm-1": "218 275 487 883 979 3176", "structure_Å": "O 1.46 3.54 1.37; H 1.28 4.43 1.75; O 0.16 6.08 1.73; H 0.55 6.92 2.06; O 9.45 7.45 1.29; H 10.33 7.35 1.71; O 3.20 -0.06 1.64; H 2.67 0.61 2.10; O 6.03 6.15 1.77; H 5.62 5.48 2.34; O 3.47 7.52 1.29; H 4.37 7.44 1.69; O 9.31 0.07 1.62; H 9.65 -0.77 2.00; O 10.42 2.49 1.35; H 10.23 1.57 1.69"}}, {"copies": 10, "per_nm²": 9.3, "each_further_copy_eV": {"rev-vdW-DF2": -1.14, "r²SCAN+rVV10": -1.23, "optB88-vdW": -1.2, "RPBE": -0.63, "range": "0.60 eV, 57% of their mean size (0.09 eV without RPBE)", "signs": "agree"}, "mean_of_all_copies_eV": {"rev-vdW-DF2": -1.16, "r²SCAN+rVV10": -1.28, "optB88-vdW": -1.23, "RPBE": -0.68}, "in_rev-vdW-DF2": {"copies_by_their_bonds": {"O to 1 Mo": 6, "O to 2 Mo": 4}, "bonds_to_the_slab_Å": {"O–Mo": "1.91 to 2.27"}, "to_the_nearest_other_copy_Å": "2.72 to 2.97", "mean_bader_charge_e": -0.53, "work_function_eV": 5.03, "largest_move_of_a_slab_atom_Å": 0.29, "the_last_copy_is_bonded": "O to 2 Mo", "the_last_copy's_wavenumbers_cm-1": "239 286 460 825 929 3285", "structure_Å": "O 1.65 3.48 1.36; H 1.70 4.38 1.76; O -0.08 6.15 1.77; H 0.45 6.91 2.10; O 9.37 7.44 1.29; H 10.26 7.33 1.71; O 3.12 -0.02 1.62; H 2.57 0.66 2.06; O 6.07 6.02 1.75; H 6.41 6.88 2.08; O 3.25 8.82 1.68; H 3.08 7.88 1.99; O 2.99 6.11 1.69; H 3.85 5.81 2.06; O 9.12 0.11 1.59; H 8.22 0.26 1.98; O 7.48 3.50 1.31; H 7.31 4.36 1.75; O 11.53 1.38 1.33; H 10.63 1.19 1.69"}}, {"copies": 12, "per_nm²": 11.1, "each_further_copy_eV": {"rev-vdW-DF2": -0.88, "r²SCAN+rVV10": -0.93, "optB88-vdW": -0.95, "RPBE": -0.33, "range": "0.62 eV, 80% of their mean size (0.07 eV without RPBE)", "signs": "agree"}, "mean_of_all_copies_eV": {"rev-vdW-DF2": -1.12, "r²SCAN+rVV10": -1.22, "optB88-vdW": -1.18, "RPBE": -0.62}, "in_rev-vdW-DF2": {"copies_by_their_bonds": {"O to 1 Mo": 8, "O to 2 Mo": 4}, "bonds_to_the_slab_Å": {"O–Mo": "1.92 to 2.20"}, "to_the_nearest_other_copy_Å": "2.79 to 3.01", "mean_bader_charge_e": -0.51, "work_function_eV": 5.38, "largest_move_of_a_slab_atom_Å": 0.2, "the_last_copy_is_bonded": "O to 2 Mo", "the_last_copy's_wavenumbers_cm-1": "233 244 440 735 810 3491", "structure_Å": "O 1.54 3.44 1.31; H 1.61 4.32 1.74; O -0.14 6.16 1.71; H 0.08 7.07 2.03; O 8.98 6.06 1.63; H 9.87 5.82 1.99; O 3.04 -0.06 1.63; H 2.15 0.18 1.99; O 5.86 6.15 1.71; H 6.09 7.07 2.03; O 3.16 8.85 1.71; H 2.93 7.94 2.04; O 4.48 2.57 1.31; H 4.42 1.68 1.74; O 2.98 6.06 1.63; H 3.87 5.82 1.99; O 9.04 -0.06 1.63; H 8.15 0.18 1.99; O 7.54 3.44 1.31; H 7.60 4.32 1.74; O 9.16 8.85 1.71; H 8.93 7.94 2.04; O 10.48 2.56 1.31; H 10.42 1.68 1.74"}}, {"copies": 13, "per_nm²": 12.0, "each_further_copy_eV": {"rev-vdW-DF2": 0.1, "r²SCAN+rVV10": -0.11, "optB88-vdW": 0.06, "RPBE": 0.85, "range": "0.96 eV, 343% of their mean size (0.21 eV without RPBE)", "signs": "differ"}, "mean_of_all_copies_eV": {"rev-vdW-DF2": -1.02, "r²SCAN+rVV10": -1.13, "optB88-vdW": -1.09, "RPBE": -0.51}, "in_rev-vdW-DF2": {"copies_by_their_bonds": {"O to 1 Mo": 9, "O to 2 Mo": 4}, "bonds_to_the_slab_Å": {"O–Mo": "1.89 to 2.18"}, "to_the_nearest_other_copy_Å": "2.50 to 2.91", "mean_bader_charge_e": -0.5, "work_function_eV": 5.21, "largest_move_of_a_slab_atom_Å": 0.36, "the_last_copy_is_bonded": "O to 2 Mo", "the_last_copy's_wavenumbers_cm-1": "199 329 458 686 768 3511", "structure_Å": "O 3.10 2.69 1.72; H 2.75 1.81 2.02; O 9.02 0.11 1.55; H 9.12 -0.78 1.98; O 9.09 2.83 1.72; H 8.89 1.90 2.00; O -0.40 6.42 1.72; H -1.37 6.31 1.92; O 0.05 9.08 1.56; H -0.08 8.15 1.92; O 8.98 6.05 1.64; H 8.56 6.85 2.02; O 6.58 4.21 1.32; H 7.49 4.16 1.69; O 5.69 1.43 1.28; H 4.80 1.43 1.71; O 5.66 6.54 1.77; H 5.72 5.81 2.41; O 3.30 7.54 1.28; H 4.21 7.35 1.67; O -0.12 2.71 1.64; H -1.01 2.98 1.99; O 0.01 -0.02 1.68; H -0.01 0.93 2.02; O 1.70 5.22 1.07; H 1.58 5.63 1.95"}}, {"copies": 14, "per_nm²": 13.0, "each_further_copy_eV": {"rev-vdW-DF2": 0.73, "r²SCAN+rVV10": 0.36, "optB88-vdW": 0.63, "RPBE": 1.83, "range": "1.47 eV, 166% of their mean size (0.37 eV without RPBE)", "signs": "agree"}, "mean_of_all_copies_eV": {"rev-vdW-DF2": -0.9, "r²SCAN+rVV10": -1.03, "optB88-vdW": -0.96, "RPBE": -0.34}, "in_rev-vdW-DF2": {"copies_by_their_bonds": {"O to 2 Mo": 9, "O to 1 Mo": 5}, "bonds_to_the_slab_Å": {"O–Mo": "1.93 to 2.22"}, "to_the_nearest_other_copy_Å": "2.36 to 2.88", "mean_bader_charge_e": -0.52, "work_function_eV": 4.56, "largest_move_of_a_slab_atom_Å": 0.59, "the_last_copy_is_bonded": "O to 1 Mo", "the_last_copy's_wavenumbers_cm-1": "188 261 519 610 875 3338", "structure_Å": "O 3.11 5.98 1.54; H 2.89 6.87 1.91; O 5.71 7.69 1.35; H 4.81 7.69 1.75; O -1.49 6.35 1.28; H -1.41 7.28 1.61; O 9.29 1.44 1.39; H 8.56 1.49 2.04; O 0.46 4.49 1.30; H -0.26 4.50 1.96; O 2.67 3.23 1.74; H 1.87 3.83 1.82; O 7.59 3.39 1.43; H 7.72 4.34 1.74; O 5.56 4.86 1.59; H 4.59 5.07 1.75; O 8.87 8.36 1.77; H 8.78 9.06 2.45; O 11.71 1.79 1.28; H 10.73 1.76 1.57; O 7.83 5.92 1.35; H 7.98 6.77 1.84; O 4.73 2.20 1.21; H 4.43 2.58 2.07; O -0.01 8.80 1.62; H -0.40 9.60 2.03; O 5.86 -0.35 1.75; H 4.93 -0.20 2.06"}}, {"copies": 16, "per_nm²": 14.8, "each_further_copy_eV": {"rev-vdW-DF2": 0.93, "r²SCAN+rVV10": 0.95, "optB88-vdW": 0.85, "RPBE": 1.56, "range": "0.71 eV, 66% of their mean size (0.10 eV without RPBE)", "signs": "agree"}, "mean_of_all_copies_eV": {"rev-vdW-DF2": -0.67, "r²SCAN+rVV10": -0.78, "optB88-vdW": -0.74, "RPBE": -0.1}, "in_rev-vdW-DF2": {"copies_by_their_bonds": {"O to 1 Mo": 9, "O to 2 Mo": 5, "O to 3 Mo": 2}, "bonds_to_the_slab_Å": {"O–Mo": "1.91 to 2.38"}, "to_the_nearest_other_copy_Å": "2.39 to 2.54", "mean_bader_charge_e": -0.5, "work_function_eV": 5.17, "largest_move_of_a_slab_atom_Å": 0.65, "the_last_copy_is_bonded": "O to 2 Mo", "the_last_copy's_wavenumbers_cm-1": "313 425 440 706 816 3581", "structure_Å": "O 0.19 6.24 1.72; H -0.71 6.08 2.12; O 4.94 6.32 1.40; H 5.18 7.26 1.72; O 6.57 0.64 2.01; H 6.36 1.63 2.08; O -1.27 8.67 1.23; H -1.25 7.75 1.59; O 5.84 8.71 1.57; H 5.07 9.25 1.97; O 0.31 3.14 1.75; H 1.20 2.83 2.05; O 3.05 2.89 1.73; H 3.49 2.01 1.87; O 9.67 6.23 1.81; H 9.12 6.99 2.17; O 5.98 3.07 1.60; H 5.17 3.48 1.96; O 7.42 5.39 1.13; H 7.41 5.87 1.98; O 8.45 8.49 1.93; H 7.46 8.59 2.00; O 10.67 1.65 0.79; H 10.79 1.88 1.75; O 8.74 2.94 1.73; H 7.90 3.42 1.96; O 2.69 7.36 1.71; H 1.74 7.08 1.87; O 2.01 4.92 0.74; H 1.78 4.84 1.70; O 4.11 0.52 1.36; H 3.95 -0.09 2.10"}}, {"copies": 18, "per_nm²": 16.7, "each_further_copy_eV": {"rev-vdW-DF2": 1.35, "r²SCAN+rVV10": 1.23, "optB88-vdW": 1.31, "RPBE": 2.2, "range": "0.97 eV, 64% of their mean size (0.12 eV without RPBE)", "signs": "agree"}, "mean_of_all_copies_eV": {"rev-vdW-DF2": -0.45, "r²SCAN+rVV10": -0.56, "optB88-vdW": -0.51, "RPBE": 0.15}, "in_rev-vdW-DF2": {"copies_by_their_bonds": {"O to 1 Mo": 12, "O to 4 Mo": 6}, "bonds_to_the_slab_Å": {"O–Mo": "1.98 to 2.29"}, "to_the_nearest_other_copy_Å": "2.44 to 2.57", "mean_bader_charge_e": -0.53, "work_function_eV": 5.21, "largest_move_of_a_slab_atom_Å": 0.48, "the_last_copy_is_bonded": "O to 1 Mo", "the_last_copy's_wavenumbers_cm-1": "224 293 512 790 970 3294", "structure_Å": "O 0.14 2.76 1.83; H -0.11 3.62 2.24; O 9.14 5.76 1.84; H 8.90 6.63 2.24; O 1.75 4.32 0.45; H 1.93 4.48 1.45; O 3.14 5.76 1.84; H 2.91 6.63 2.24; O 3.14 -0.24 1.84; H 2.90 0.63 2.24; O 7.75 4.32 0.44; H 7.94 4.48 1.44; O 10.75 1.31 0.44; H 10.94 1.48 1.44; O 2.98 2.51 1.88; H 2.03 2.55 2.15; O 8.99 8.51 1.88; H 8.03 8.55 2.15; O 2.98 8.51 1.88; H 2.03 8.55 2.15; O 8.99 2.51 1.88; H 8.03 2.55 2.15; O 5.99 5.51 1.88; H 5.03 5.55 2.15; O 9.14 -0.24 1.83; H 8.90 0.63 2.24; O 4.75 1.32 0.45; H 4.93 1.47 1.44; O 4.75 7.32 0.45; H 4.94 7.48 1.44; O 6.14 2.76 1.84; H 5.91 3.63 2.24; O -1.25 7.32 0.45; H -1.07 7.48 1.44; O -0.02 5.51 1.88; H -0.97 5.55 2.15"}}], "denser_layers": "With 19 copies PET-MAD's relaxations left no such layer: two copies came within bonding distance (32 starts). DFT didn't try that count. So the last row is where the search ended, and a real layer may saturate before or after it.", "whether_the_methods_agree_on_further_copies": {"margin_eV": 0.05, "on_each_member's_sign": {"agree": 9, "disagree": 1}, "on_each_pair's_order": {"agree": 41, "disagree": 1, "too_close_to_tell": 3}}, "run_times": ["a search for a fragment's layers with the learned potential PET-MAD (156 atoms): 5,539 s on 16 vCPUs (AMD EPYC).", "anneals by molecular dynamics, and relaxations with a learned potential, and not DFT, 10 runs (110 to 144 atoms): 88 to 123 s each on one shared H100.", "relaxations with a learned potential, and not DFT, 10 runs (110 to 144 atoms): 1 to 3 s each on one shared H100.", "rev-vdW-DF2 relaxation of a slab in our DFT code, 39 runs (108 to 144 atoms): 56 to 653 s each on 16 vCPUs (AMD EPYC, Intel Xeon).", "rev-vdW-DF2 single point on a slab in our DFT code, with a search for lower electronic states, 12 runs (108 to 144 atoms): 35 to 1,750 s each on 16 vCPUs (AMD EPYC, Intel Xeon).", "r²SCAN+rVV10 single point on a slab in our DFT code, with a search for lower electronic states, 11 runs (108 to 144 atoms): 188 to 758 s each on 16 vCPUs (AMD EPYC, Intel Xeon).", "optB88-vdW single point on a slab in our DFT code, with a search for lower electronic states, 11 runs (108 to 144 atoms): 68 to 247 s each on 16 vCPUs (AMD EPYC, Intel Xeon).", "RPBE single point on a slab in our DFT code, with a search for lower electronic states, 11 runs (108 to 144 atoms): 58 to 240 s each on 16 vCPUs (AMD EPYC, Intel Xeon).", "rev-vdW-DF2 force constants of an adsorbate by finite differences in our DFT code, 10 runs (110 to 144 atoms): 242 to 1,134 s each on 16 vCPUs (AMD EPYC, Intel Xeon)."]}